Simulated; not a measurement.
{"formula": "CuBr", "space_group": "F-43m", "property": "the optical frequencies, with the atoms that move in each", "method": {"name": "lattice dynamics at Γ, starting from the crystal as relaxed in revPBE", "program": "our DFT code", "run_in": "revPBE", "as_run": ["Our DFT code calculated the vibrations at Γ by perturbation theory in revPBE, for the relaxed crystal."], "in_general": "The harmonic frequencies at the zone centre of the primitive cell are calculated in the ground state's own method and magnetic order, for a metal or an insulator. They leave out the longitudinal shift, anharmonicity and the rest of the zone, so they can't show that a crystal is stable. Against 15 or more crystals' measurements, r²SCAN's and HSE06's highest frequency was typically 2 or 3% off, more if soft. Our DFT code gives the force constants, or VASP the forces on displaced atoms, from which our own scripts take them. The scripts impose the crystal's symmetry and the acoustic sum rule, and find the modes."}, "notes": ["Our DFT code calculated the vibrations at Γ by perturbation theory in revPBE, for the relaxed crystal."], "values": {"lowest_optical_vibration_at_Γ_in_cm⁻¹": 102, "highest_vibration_at_Γ_without_the_longitudinal_shift_in_cm⁻¹": 102}, "structure": {"cell": {"a": 5.807}, "sites": [["Cu", "4a", 0, 0, 0], ["Br", "4c", 0.25, 0.25, 0.25]], "relaxed_in": "revPBE", "starting_structure": "a measured one from the Crystallography Open Database"}, "notes_on_the_results": {"notes": ["Optical vibrations at Γ in cm⁻¹: 102 (×3). Its kinetic energy is 56% Cu and 44% Br. In a polar crystal these are the transverse frequencies.", "Each element's frequency in cm⁻¹, if one of its atoms moved in every primitive cell, all in step, with the other atoms held, as a root mean square over sites and directions: Cu 76 and Br 68. The root mean square of all the frequencies at Γ, with the three acoustic ones as zero, is 72 cm⁻¹."]}, "run_times": {"this_calculation": ["Our DFT code, revPBE DFPT Γ-point phonons with their ground state (2 atoms, 9×9×9 k-mesh): 12 s on 4 vCPUs (Intel Xeon)."]}}